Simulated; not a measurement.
{"formula": "NaNO2", "space_group": "Imm2", "property": "the elastic constants, and the bulk, shear and Young's moduli, in HSE06+D3", "method": {"name": "small strains in HSE06, starting from the crystal as relaxed in HSE06+D3", "program": "dft", "run_in": "HSE06+D3", "as_run": ["The DFT code strained the relaxed crystal in HSE06+D3. Its stresses are corrected for a coarse k-mesh by runs of r²SCAN+rVV10."], "by_quantity": ["bulk modulus: HSE06+D3, Hill's mean"], "in_general": "The crystal is relaxed in HSE06, with D3 dispersion if its ground state is in HSE06+D3 or has layers, chains or molecules, and strained slightly along each independent direction, in its magnetic order. Each cell's atoms are relaxed on a coarse k-mesh, and r²SCAN's change of stress on a fine one corrects for that, except in magnetic, correlated or nearly gapless insulators. The moduli are Hill's means at 0 K. The DFT code relaxes the crystal and each strained cell's atoms, and gives the stresses. Our own scripts combine them and fit the constants."}, "notes": ["The DFT code strained the relaxed crystal in HSE06+D3. Its stresses are corrected for a coarse k-mesh by runs of r²SCAN+rVV10."], "caution": "Some of these results are doubtful; see the notes after them.", "structure": {"cell": {"a": 3.47, "b": 5.364, "c": 5.493}, "sites": [["Na", "2a", 0, 0, 0], ["N", "2a", 0, 0, 0.4646], ["O", "4d", 0, 0.1948, 0.5868]], "relaxed_in": "HSE06+D3", "starting_structure": "a measured one from the Crystallography Open Database"}, "values": {"bulk_modulus_in_HSE06+D3_in_GPa": 31, "shear_modulus_in_HSE06+D3_in_GPa": 14, "Young's_modulus_in_HSE06+D3_in_GPa": 36}, "notes_on_the_results": {"notes": ["Elastic constants in GPa (atoms relaxed under strains of about 1%, x along a and y in the plane of a and b): C₁₁ = 38.7, C₁₂ = 25.1, C₁₃ = 12.0, C₂₂ = 81.4, C₂₃ = 16.0, C₃₃ = 73.0, C₄₄ = 15.0, C₅₅ = 6.0, C₆₆ = 10.4.", "A polycrystal, by Hill's mean: bulk modulus 31.4 GPa, shear modulus 13.6 GPa, Young's modulus 35.6 GPa, Poisson's ratio 0.31. The crystal is so anisotropic that the mean is only a rough guide, since Reuss's and Voigt's bounds put the shear modulus between 11.5 and 15.6 GPa.", "Held at the hybrid's lattice and not its own, and with its atoms relaxed, r²SCAN+rVV10 gives a bulk modulus of 31.3 GPa and a shear modulus of 12.9 GPa."]}, "run_times": {"this_calculation": ["r²SCAN+rVV10 relaxation in a fixed cell for the elastic constants, 7 runs (4 atoms, 384 k-points): from 18 s (5 steps) to 45 s (6 steps) on 4 vCPUs, summing to 3.8 min.", "HSE06+D3 relaxation in a fixed cell for the elastic constants, 6 runs (4 atoms, 144 k-points): from 25 s (3 steps) to 73 s (4 steps) on 16 vCPUs, summing to 4.6 min.", "r²SCAN+rVV10 single point for the elastic constants, 12 runs (4 atoms): from 3 s (144 k-points) to 6 s (384 k-points) on 4 vCPUs (AMD EPYC), summing to 56 s.", "Together these used 92 vCPU-minutes."]}}